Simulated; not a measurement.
{"formula": "InAsS3", "space_group": "Cmc2_1", "property": "doping limits", "method": {"name": "r²SCAN+rVV10 supercells of the charged native defects, at one k-point, corrected for their size, and set against HSE06's band edges", "program": "VASP 6.6.1, with our DFT code for the band edges and the permittivity, and pydefect 0.10.1 for the correction", "known_error": "Where two crystals' limits differed by 0.75 eV or more, the one with the lower value had reached the higher measured carrier density in 26 of 26 p-type pairs, mostly against three oxides, and 36 of 47 n-type ones, and in wide gaps the limits can be too hopeful by 0.7 eV or more."}, "notes": ["The limits are from vacancies of In, As and S; interstitial In, As and S; the antisites S on As, S on In, As on In, In on S, As on S and In on As. Net charges are in brackets, with any spin. With its electrons paired, each is taken at its usual charges, or, if it has none, at growing charges of both signs, up to one that is too great for it, and beyond 4 only as far as its ions' full charges lead. Unpaired electrons are tried where one of those states has a level for them. A listed state needn't be the defect's stable one anywhere in the gap, and at a high charge may include carriers that the host traps beside it. The supercell has 50 atoms, and its images lie 9.7 Å apart. There, at one mean-value k-point, away from Γ, VASP relaxed 74 defect structures with PBEsol, and then, with r²SCAN+rVV10, each defect's best at each charge that it held. A relaxation stops, often at its first step in the second functional, once it is predicted to gain under 4 meV more in the first or 8 meV in the second, and that gain is counted. One that runs out of steps may have up to 50 meV left. The size correction (after Kumagai and Oba) uses a static permittivity of 8 to 96 by axis.", "A limit is the Fermi level at which the first of these native defects costs nothing, and says nothing of whether a dopant dissolves or is shallow.", "The remaining notes are on the crystal's structure and ground state.", "The gap in r²SCAN+rVV10 is typically 20 to 30% too narrow, by our tests."], "structure": {"cell": {"a": 3.692, "b": 18.704, "c": 6.313}, "sites": [["In", "4a", 0, 0.164, 0], ["As", "4a", 0, 0.3546, 0.001], ["S", "4a", 0, 0.0803, 0.3419], ["S", "4a", 0, 0.2505, 0.6501], ["S", "4a", 0, 0.4137, 0.3225]], "relaxed_in": "r²SCAN+rVV10", "starting_structure": "a calculated one from the Alexandria database"}, "values": {"host_band_gap_eV": 1.5, "p_type_limit_above_valence_band_eV": 0.26, "n_type_limit_below_conduction_band_eV": 0.63, "growth_for_these_limits": "the best for each doping"}, "ground_state": {"method": "r²SCAN+rVV10", "program": "our DFT code", "energy_above_hull_meV_per_atom": 40, "magnetic_order": "none"}, "notes_on_the_results": {"notes": ["Aligned by the mean electrostatic potential, HSE06's valence-band top lies 0.21 eV below r²SCAN+rVV10's, and its conduction-band bottom 0.17 eV above r²SCAN+rVV10's, whose gap is 1.12 eV with the supercell's settings. The chemical potentials are bounded by the crystal's competing phases, calculated in our DFT code with r²SCAN+rVV10 at 0 K. Any lower form of its own formula is ignored. These energies put the crystal 40 meV per atom above its competing phases of other formulas, so it is taken as level with them, which narrows the chemical potentials' range or fixes them.", "p-type limit: 0.26 eV, counted from the valence-band top into the gap. With the Fermi level there, interstitial In (3+) costs nothing. By HSE06's edges that is too near the edge to tell whether p-type doping is hindered. This is with chemical potentials, counted from the elements at 0 K, of −1.93 eV for In, −0.43 eV for As and 0.00 eV for S, in equilibrium with elemental S, solid As₂S₃ from the Materials Project and solid In₂S₃ from the Materials Project.", "In that growth, with the Fermi level at the valence-band top, the formation energies, in the order in which the donors would pin it, are −0.78 eV for interstitial In (3+), −0.56 eV for interstitial As (3+), −0.10 eV for the S vacancy (2+), 0.32 eV for In on S (5+), 0.53 eV for In on S (3+), 0.34 eV for S on In (+), 0.84 eV for interstitial In (2+, spin 1/2), 0.53 eV for S on As (+), 1.48 eV for In on S (2+, spin 1/2), 1.02 eV for the S vacancy (+, spin 1/2), 1.98 eV for interstitial In (+) and 1.99 eV for In on S (+). Interstitial In (3+) has 6 S at 2.46 to 2.90 Å.", "n-type limit: 0.63 eV, counted from the conduction-band bottom into the gap. With the Fermi level there, the In vacancy (3−) costs nothing. This is with chemical potentials, counted from the elements at 0 K, of −1.62 eV for In, −0.12 eV for As and −0.21 eV for S, in equilibrium with solid As₂S₃ from the Materials Project, solid In₂S₃ from the Materials Project and solid As₄S₄ from the Materials Project.", "In that growth, with the Fermi level at the conduction-band bottom, the formation energies, in the order in which the acceptors would pin it, are −1.90 eV for the In vacancy (3−), −1.01 eV for In on As (2−), −1.52 eV for the As vacancy (3−), −0.15 eV for As on S (−), 0.02 eV for In on As (−, spin 1/2), 0.86 eV for the S vacancy (3−, spin 1/2), 0.86 eV for the S vacancy (2−), 1.29 eV for interstitial S (3−, spin 1/2), 1.13 eV for interstitial S (2−), 2.29 eV for In on S (3−), 2.15 eV for In on S (2−, spin 1/2), 1.28 eV for the S vacancy (−, spin 1/2), 1.98 eV for interstitial S (−, spin 1/2) and 2.01 eV for In on S (−). Where a defect costs more at a greater charge, by these energies it never takes that charge with the Fermi level in the gap. Around the In vacancy (3−), its 6 nearest S (at first 2.60 to 2.74 Å away) move by up to 0.2 Å outwards and 0.1 Å inwards.", "Interstitial As (5+), interstitial As (4+), S on In (3+), S on In (2+), As on In (2+), As on In (+) and In on S (4+) are left out, since each doesn't hold that charge here, and takes electrons from the valence band or from distant atoms. Whether a defect holds a charge was tested only in PBEsol or r²SCAN, so a state that is left out might be held with the Fermi level between r²SCAN's band edge and HSE06's. A hole or an electron in a wide orbital that is made of a band's own states is taken to move with that band's edge from r²SCAN to HSE06. The formation energies above include that change, which is 0.17 eV for interstitial In (2+, spin 1/2), 0.17 eV for the S vacancy (3−, spin 1/2), 0.21 eV for interstitial S (−, spin 1/2), 0.34 eV for In on S (3−), 0.17 eV for In on S (2−, spin 1/2) and 0.17 eV for In on As (−, spin 1/2)."]}, "run_times": {"this_property": ["Our DFT code, r²SCAN single point, 2 runs (10 atoms): 10 s (40 k-points) and 15 s (200 k-points) on 4 vCPUs (AMD EPYC).", "Our DFT code, r²SCAN single point with band energies, 3 runs (10 atoms, 40 k-points): from 10 s (bands at 8 k-points) to 21 s (bands at 63 k-points) on 4 vCPUs (AMD EPYC), summing to 45 s.", "Our DFT code, HSE06 single point with band energies (10 atoms, 100 k-points, bands at 2 k-points): 2.2 min on 16 vCPUs (Intel Xeon).", "Our DFT code, r²SCAN single point with band energies (10 atoms, 135 k-points, bands at 4 k-points): 17 s on 4 vCPUs (Intel Xeon).", "Our DFT code, r²SCAN DFPT Γ-point phonons, permittivity and Born charges with their ground state (10 atoms, 60 k-points, 240-point k-mesh for the density and further k-points of its own for the field's response): 67 s on 16 vCPUs (Intel Xeon).", "pydefect, finite-size charge corrections, 101 runs: 2 to 4 s each on 4 vCPUs, summing to 4.3 min.", "Its runs, timed or not, include those on the perfect crystal, and any on an element, but not those behind its hull of competing phases."]}}